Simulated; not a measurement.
{"formula": "K3SbS4", "space_group": "Cmc2_1", "property": "the optical frequencies, with the atoms that move in each", "method": {"name": "lattice dynamics at Γ, starting from the crystal as relaxed in RPBE", "program": "our DFT code", "run_in": "RPBE", "as_run": ["Our DFT code calculated the vibrations at Γ by perturbation theory in RPBE, for the relaxed crystal."], "in_general": "The harmonic frequencies at the zone centre of the primitive cell are calculated in the ground state's own method and magnetic order, for a metal or an insulator. They leave out the longitudinal shift, anharmonicity and the rest of the zone, so they can't show that a crystal is stable. Against 15 or more crystals' measurements, r²SCAN's and HSE06's highest frequency was typically 2 or 3% off, more if soft. Our DFT code gives the force constants, or VASP the forces on displaced atoms, from which our own scripts take them. The scripts impose the crystal's symmetry and the acoustic sum rule, and find the modes."}, "notes": ["Our DFT code calculated the vibrations at Γ by perturbation theory in RPBE, for the relaxed crystal."], "caution": "Some of these results are doubtful; see the notes after them.", "structure": {"cell": {"a": 11.31, "b": 11.871, "c": 8.035}, "sites": [["K", "4a", 0, 0.1897, 0], ["K", "8b", 0.2163, 0.459, 0.0022], ["Sb", "4a", 0, 0.2583, 0.5009], ["S", "4a", 0, 0.0783, 0.3692], ["S", "4a", 0, 0.4026, 0.2941], ["S", "8b", 0.1717, 0.2756, 0.6696]], "relaxed_in": "RPBE", "starting_structure": "a measured one from the Crystallography Open Database"}, "values": {"lowest_optical_vibration_at_Γ_in_cm⁻¹": -15, "highest_vibration_at_Γ_without_the_longitudinal_shift_in_cm⁻¹": 357}, "notes_on_the_results": {"notes": ["Optical vibrations at Γ in cm⁻¹, each with the element that has the largest share of its kinetic energy: 15i (76% K), 33 (83% K), 46 (48% K), 46 (85% K), 47 (36% Sb), 47 (42% Sb), 51 (70% K), 63 (79% K), 64 (75% K), 81 (72% S), 82 (67% S), 85 (58% K), 85 (61% S), 87 (62% S), 89 (66% S), 90 (77% K), 94 (89% K), 100 (74% K), 101 (83% K), 101 (53% K), 104 (82% K), 106 (88% K), 107 (60% K), 110 (87% K), 111 (65% K), 114 (59% K), 121 (61% K), 149 (99% S), 153 (95% S), 158 (99% S), 159 (92% S), 169 (77% S), 170 (79% S), 171 (81% S), 177 (82% S), 177 (80% S), 179 (81% S), 335 (98% S), 336 (99% S), 341 (76% S), 344 (77% S), 348 (75% S), 350 (73% S), 353 (73% S), 357 (73% S). In a polar crystal these are the transverse frequencies.", "The lowest frequency is too near zero to tell whether the crystal would distort, since for such a vibration a real one under 20 cm⁻¹ can't be told from an imaginary one.", "By site, the lowest vibration's kinetic energy is 56% K1, 21% K2 and 18% S3.", "With an imaginary vibration, no element's frequency in step with its copies is given, nor the root mean square of all."], "on_the_method": {"caveats": ["The lowest frequency is too near zero to tell whether the crystal would distort, since for such a vibration a real one under 20 cm⁻¹ can't be told from an imaginary one."]}}, "run_times": {"this_calculation": ["Our DFT code, RPBE DFPT Γ-point phonons with their ground state (16 atoms, 32 k-points): 30 s on 16 vCPUs (AMD EPYC)."]}}